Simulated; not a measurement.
{"formula": "Gd2(C3H2O6)3·6H2O", "space_group": "R32", "property": "surface energy and band edges", "of": {"face": "(0 0 0 1)", "terminations": ["3 H, with 3 H at 0.11 Å and 3 O at 0.55 Å beneath it as cut", "Gd, with 3 O at 0.13 Å beneath it as cut"]}, "method": {"name": "r²SCAN+rVV10 on a slab, with HSE06 for the band edges that are marked so", "program": "dft", "known_error": "Magnets with a gap are untested, and on ten faces of other crystals ionisation energies were on average 0.8 eV too low in r²SCAN and 0.4 eV off in HSE06, and up to 1.7 and 1.1 too low."}, "notes": ["The slab was started in the crystal's magnetic order, and no other was tried at the face.", "The band edges are the crystal's own, and leave out the face's states in the gap, which either side may hold.", "Layers, chains or molecules can stay where the learned potential left them, with forces under the limit, so the outer atoms' moves are unsure.", "The moments are sizes, for each element's outermost atoms, however deep those lie. Each is within a sphere whose radius is about 0.4 of its atom's shortest bond, so a change in that bond at the face changes the value by that alone.", "The cut breaks 3.8 Gd–O (2.36 Å) bonds per nm², besides 7.5 H···O (1.68 to 1.93 Å) hydrogen bonds, for the two new faces together.", "The slab's two sides differ, so its energy and stress are their means, and any pair of numbers is in the order of the terminations.", "The slab's atoms weren't shaken in DFT, so any distortion that orders the orbitals at the face may have been missed. In our tests with a U on six faces whose ions have a choice of orbitals, shaking lowered two surface energies, by 12 and 23%.", "The slab is bare and stoichiometric. A learned potential (PET-OMat, with Tb for Gd) chose its cut and starting positions, from which r²SCAN+rVV10 relaxed it, with its middle held. A reconstruction may have been missed.", "The remaining notes are on the crystal's structure and ground state.", "The gap in r²SCAN+rVV10 is typically 20 to 30% too narrow, by our tests.", "r²SCAN+rVV10 can choose the wrong magnetic order, or give one to a crystal that really has none."], "caution": "The crystal's structure or ground state is in some doubt; see the notes after the results.", "values": {"mean_surface_energy_J_per_m2": 0.39, "ionisation_energy_eV": [6.58, 7.14], "electron_affinity_eV": [2.19, 2.75], "ionisation_energy_hse06_eV": [7.41, 7.98], "electron_affinity_hse06_eV": [1.57, 2.14], "empty_surface_states_below_conduction_bottom_eV": 0.4, "mean_tensile_surface_stress_averaged_over_directions_N_per_m": 0.5, "outer_atoms_move_out_from_slab_middle_A": [{"H": -0.02}, {"Gd": -0.24}], "moment_within_spheres_of_topmost_atoms_μB": [{"Gd": 6.91}, {"Gd": 6.86}], "their_moment_within_spheres_in_the_crystal_μB": [{"Gd": 6.89}, {"Gd": 6.89}]}, "structure": {"cell": {"a": 9.603, "c": 20.414}, "sites": [["Gd", "6c", 0, 0, 0.2322], ["H", "18f", 0.0282, 0.835, 0.6447], ["H", "18f", 0.0707, 0.5646, 0.7907], ["H", "18f", 0.0868, 0.8424, 0.8704], ["C", "9d", 0.4648, 0, 0], ["C", "18f", 0.0221, 0.3785, 0.0604], ["O", "18f", 0.0133, 0.8317, 0.151], ["O", "18f", 0.0377, 0.2702, 0.7613], ["O", "18f", 0.058, 0.4903, 0.2641], ["O", "18f", 0.0541, 0.856, 0.3193]], "relaxed_in": "r²SCAN+rVV10", "starting_structure": "a measured one from the Crystallography Open Database", "slab": {"atoms": 159, "thickness_A": 20.4, "surface_cell": {"a": 9.6, "b": 9.6, "gamma": 120.0}}}, "ground_state": {"method": "r²SCAN+rVV10", "program": "dft", "energy_above_hull_meV_per_atom": 65, "magnetic_order": "ferromagnetic", "kind_of_order_is_decided_in_this_method": false}, "notes_on_the_results": {"notes": ["Another cut of this face gives 0.37 J/m².", "The remaining notes are on the crystal's structure and ground state.", "The magnetic order is undecided, since the lowest states are too close to rank with confidence.", "The gap depends on the order: in r²SCAN+rVV10 and on the same k-points, another state, with opposed spins and no net moment, has a gap that is 0.06 eV wider."]}, "run_times": {"this_property": ["The learned potential PET-OMat, first guess at the structure, which DFT may not use (53 atoms): 14 s on 4 vCPUs (Intel Xeon).", "The learned potential PET-OMat, screening and relaxations of candidate slabs, 6 runs: from 8 s (at most 96 atoms) to 17 min (at most 200 atoms, 8 faces) on 16 vCPUs, summing to 36 min.", "r²SCAN+rVV10 single point, 22 runs (spin-polarised): from 19 s (106 atoms, 4 k-points, cell with vacuum) to 18 min (159 atoms, 42 k-points, cell with vacuum) on 16 vCPUs, summing to 81 min.", "r²SCAN+rVV10 single point (265 atoms, 24 k-points, spin-polarised, cell with vacuum): 33 min on 32 vCPUs (Intel Xeon).", "r²SCAN+rVV10 relaxation in a fixed cell, 8 runs (spin-polarised, cell with vacuum): from 52 s (106 atoms, 4 k-points, 9 steps) to 26 min (159 atoms, 2 k-points, 39 steps) on 16 vCPUs, summing to 51 min.", "r²SCAN+rVV10 single point with band energies, 5 runs (spin-polarised): from 9 s (53 atoms, 16 k-points, bands at 1 k-point) to 14 min (265 atoms, 6 k-points, bands at 14 k-points, cell with vacuum) on 16 vCPUs, summing to 25 min.", "HSE06 single point with band energies (53 atoms, 16 k-points, bands at 2 k-points, spin-polarised): 3.5 min on 16 vCPUs (Intel Xeon).", "HSE06 single point, 3 runs (106 atoms, 4 k-points, spin-polarised, cell with vacuum): 2.9 to 3.8 min each on 16 vCPUs (AMD EPYC), summing to 10 min.", "Together these used 73 vCPU-hours.", "These runs were for 6 cuts of its faces together."]}}